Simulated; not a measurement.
{"formula": "K2NaTlF6", "space_group": "Fm-3m", "property": "electronic permittivity and Born charges", "method": {"name": "HSE06 perturbation theory, with the ions held, on the structure from r²SCAN", "program": "dft", "known_error": "In our tests of HSE06 on 19 crystals without moments, the electronic permittivity was typically 2% from the measured one, and at worst 35% too low."}, "notes": ["The indices and the reflectance, at normal incidence, hold well below the gap and above the vibrations, and the polarisability is by Clausius and Mossotti's relation.", "Tensors have x along a and y in the plane of a and b, and a Born tensor is that of the atom at its site's listed position, with a row for each direction of the field.", "The values leave out spin–orbit coupling.", "The remaining notes are on the crystal's structure and ground state.", "A real form can lie above another if it is made at high pressure or temperature. DFT can also misrank two forms, as r²SCAN puts rutile above anatase, and hcp Co above bcc.", "The gap of a halide in r²SCAN is typically 25 to 35% too narrow, by our tests."], "caution": "Some of these results are doubtful; see the notes after them.", "structure": {"cell": {"a": 8.694}, "sites": [["K", "8c", 0.25, 0.25, 0.25], ["Na", "4a", 0, 0, 0], ["Tl", "4b", 0.5, 0.5, 0.5], ["F", "24e", 0.2525, 0, 0]], "relaxed_in": "r²SCAN", "starting_structure": "a calculated one from the Materials Project"}, "values": {"electronic_permittivity": 2.04, "refractive_index": 1.43, "principal_refractive_indices": [1.427, 1.427, 1.427], "birefringence": 0.0, "reflectance_below_the_gap": 0.031, "electronic_polarisability_Å3_per_formula_unit": 10.1, "electronic_permittivity_tensor": [[2.04, 0, 0], [0, 2.04, 0], [0, 0, 2.04]], "born_charges_e": [{"site": "K", "mean": 1.17}, {"site": "Na", "mean": 1.16}, {"site": "Tl", "mean": 2.94}, {"site": "F", "mean": -1.07, "tensor": [[-1.47, 0, 0], [0, -0.87, 0], [0, 0, -0.87]]}]}, "ground_state": {"method": "r²SCAN", "program": "dft", "energy_above_hull_meV_per_atom": 21, "magnetic_order": "none"}, "notes_on_the_results": {"notes": ["The structure's stability wasn't tested in HSE06. In r²SCAN a vibration at Γ is imaginary, at 91i cm⁻¹.", "The remaining notes are on the crystal's structure and ground state.", "Another structure of this formula, one from Alexandria in space group P2_1/c, lies 21 meV per atom below the crystal."]}, "run_times": {"this_property": ["HSE06 single point (10 atoms, 16 k-points): 9 s on 16 vCPUs (AMD EPYC).", "HSE06 DFPT permittivity and Born charges with their ground state (10 atoms, 16 k-points, further k-points of its own for the field's response): 18 s on 16 vCPUs (AMD EPYC).", "Together these used 7.2 vCPU-minutes."]}}